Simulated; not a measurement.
{"material": "amorphous SiO₂/largely crystalline HfO₂ with an oxide layer of 50% Eu and 50% Nb", "family": "dipole layers between amorphous silica and largely crystalline hafnia", "design": {"dopant": "Eu", "codopant": "Nb", "share": 50}, "added_cations_1e14_per_cm2": {"Eu": 3.63, "Nb": 3.63}, "method": "Learned potentials made this structure. NEP89 quenched the two films, and PET-MAD relaxed them, and then, with every mass set to 25 u, melted the middle of the stack at 5000 K, held it at 3200 K for 4.5 ps, cooled it to 1400 K in 9 ps and then to 100 K, and relaxed it. r²SCAN in VASP at 420 eV (PAW, Γ point, dipole correction) then relaxed it for up to 12 steps, towards 0.12 eV/Å. Atoms tagged 0 stayed where the potentials put them, and those tagged 2 moved as one body. A threshold shift is the vacuum step of a blank, which is the same stack with a layer of HfO₂, less this stack's. The learned potential is poor for open 4f shells, so it melted Y in place of Eu, and only the DFT relaxation tells the two apart. There Eu is trivalent, with its 4f electrons held in the core, so their levels are left out of the gap. Our DFT code has no PAW file of Eu, Gd or Yb with 4f in the core, so VASP calculated these cells. The undoped ones are our DFT code's.", "check_against_measurements": "This method missed its check: for six elements, differences between mean shifts were 0.32 V off, where 0.25 was allowed and predicting no change gives 0.44. That supports a large change's direction, and not its size. The other quantities are unchecked. No measured shift was compared for Eu. No measured shift was compared for Nb.", "limits": "There is no silicon channel, gate metal or fixed charge, and the layer was put at the interface by hand. The potentials have no explicit long-range electrostatics. PET-MAD's energies favour large dipoles more than r²SCAN's do, so it probably exaggerates differences between layers. The slab's free faces can set its gap. The melt's height is fixed by an assumed volume for each oxide, which the added thickness mostly repeats.", "note": "This is one small glass. Its step scatters from glass to glass by 0.6 to 1.2 V, depending on the layer, so only the mean of many is a prediction. A state's shares are of its weight inside VASP's PAW spheres, and another division would give other shares.", "zero_of_the_shifts": "The blank only adds HfO₂ to HfO₂, which should shift nothing, yet its vacuum step lies 0.26 ± 0.05 V from that of the stack with no layer, for an unknown cause. So the zero of these shifts is unsure by about that much, and those from the blank were mostly more negative than the measured ones. This layer's mean shift is negative from the blank and positive from the stack with no layer, so the calculation doesn't show which way it moves a threshold.", "threshold_shift_of_all_cells_V": {"mean": -0.213, "standard_error": 0.067, "cells": 127, "mean_from_the_stack_with_no_layer": 0.052}, "r2SCAN": {"vacuum_step_hafnia_less_silica_eV": -1.544, "slab_gap_eV": 3.285, "highest_filled_state_shares": {"Si": 0.01, "O": 0.96, "Hf": 0.0, "Eu": 0.02, "Nb": 0.01}, "lowest_empty_state_shares": {"Si": 0.0, "O": 0.12, "Hf": 0.03, "Eu": 0.06, "Nb": 0.78}, "threshold_shift_V": -0.548, "largest_force_left_eV_per_angstrom": 0.087, "dopants": {"Eu": {"effective_coordination_number": 5.75, "oxygen_bond_angstrom": 2.319, "share_of_its_oxygens_on_Si": 0.32, "share_of_its_oxygens_on_Hf": 0.64}, "Nb": {"effective_coordination_number": 4.98, "oxygen_bond_angstrom": 1.948, "share_of_its_oxygens_on_Si": 0.2, "share_of_its_oxygens_on_Hf": 0.65}}, "Si_O_Si_bridges": 43, "oxygens_on_one_Si": 10, "O_O_bonds": 0}, "structure_from_the_learned_potentials": {"cell_angstrom": [10.5, 10.5, 30.0], "elements": "Si O Si Si Si O O O O Si O O Si O O O O O Si O O Si O O Si Si O Si O Si O O O O Si O O Si O Si O O O Si Si O Si Si Si O Si O O O Si O O O O O O O O Si O O O O O Si O O O Hf Hf Hf Hf Hf Hf O Hf O Hf O O O O O Hf Hf O O O O Hf O O O Hf O O O O O Hf O O O O Hf Hf Hf Hf O O O O O O O O Hf O Hf O O O Hf O O O O Hf O O O O Hf O Hf O O Hf O Eu O O O O O Nb O Nb O Eu O O O O O Eu Nb O O O Nb Eu O", "tags": "111101100011101111100011001001100010010001111001001111000110010000110111121221211111212122211222211112121211212212112211112112211122112222221222111111111111111111111111", "positions_angstrom": [[8.769, 10.269, 11.242], [5.232, 0.137, 10.776], [7.424, 4.971, 13.824], [2.638, 7.824, 9.59], [8.864, 7.868, 6.601], [3.116, 3.881, 15.549], [2.013, 7.462, 11.035], [5.533, 2.681, 6.938], [7.373, 4.471, 6.298], [2.384, 2.802, 9.154], [6.632, 10.03, 14.917], [9.206, 4.096, 10.581], [4.974, 4.15, 11.93], [10.433, 10.126, 8.829], [3.123, 0.782, 12.242], [8.677, 0.946, 10.096], [8.302, 8.806, 10.611], [3.297, 1.814, 10.0], [7.533, 7.816, 9.543], [9.747, 3.645, 5.65], [7.304, 3.575, 8.743], [9.928, 2.061, 6.03], [3.559, 4.21, 12.672], [10.469, 7.21, 15.036], [4.35, 5.27, 9.058], [6.373, 3.944, 7.449], [3.455, 9.222, 9.556], [0.784, 9.171, 7.817], [3.167, 4.187, 8.939], [1.163, 6.658, 12.142], [0.865, 5.1, 11.686], [6.188, 0.344, 5.92], [8.029, 0.079, 7.765], [1.421, 7.861, 8.503], [0.203, 3.692, 11.102], [2.064, 2.247, 7.691], [4.922, 0.519, 8.272], [8.989, 2.779, 15.187], [10.311, 8.581, 6.68], [8.949, 4.845, 6.431], [3.718, 6.763, 9.138], [10.248, 7.393, 12.41], [2.924, 4.0, 18.582], [8.408, 4.72, 9.309], [4.977, 9.807, 9.41], [1.906, 10.106, 7.134], [2.13, 1.106, 6.557], [7.996, 10.331, 14.123], [5.07, 1.144, 6.772], [5.334, 5.141, 7.79], [4.26, 1.357, 11.218], [7.86, 0.19, 12.538], [8.193, 3.12, 16.586], [7.709, 6.165, 9.834], [7.746, 10.481, 6.159], [3.649, 1.097, 5.974], [9.071, 6.394, 5.926], [5.051, 4.936, 10.488], [6.291, 4.736, 12.71], [9.815, 1.931, 7.659], [0.899, 1.515, 5.559], [8.892, 8.977, 14.145], [9.45, 4.824, 7.988], [9.256, 0.728, 8.598], [8.181, 7.773, 8.086], [7.981, 8.925, 5.72], [5.229, 2.539, 11.699], [8.814, 1.063, 14.95], [8.751, 1.072, 5.442], [9.436, 7.459, 13.837], [6.052, 8.554, 9.345], [0.957, 3.128, 9.803], [1.692, 6.241, 20.885], [7.012, 9.103, 24.129], [5.404, 7.439, 18.857], [8.762, 6.518, 23.03], [5.259, 1.267, 23.027], [5.424, 2.062, 19.062], [5.26, 6.516, 23.031], [6.756, 5.118, 15.268], [6.935, 4.787, 20.473], [8.747, 3.822, 20.677], [1.704, 2.359, 19.239], [5.41, 0.98, 20.903], [1.758, 10.398, 24.498], [8.723, 6.307, 20.932], [0.015, 5.11, 22.55], [6.978, 3.46, 18.865], [0.011, 9.105, 24.13], [1.76, 6.517, 23.034], [0.007, 10.359, 22.545], [0.115, 3.554, 18.862], [5.062, 3.479, 17.168], [3.508, 10.354, 22.543], [0.011, 3.853, 24.131], [7.011, 2.38, 22.739], [1.758, 2.703, 24.555], [1.398, 9.128, 16.43], [3.567, 5.19, 17.122], [3.518, 1.307, 19.268], [7.21, 8.519, 18.927], [8.762, 7.954, 24.557], [1.602, 0.995, 20.899], [5.26, 10.395, 24.5], [7.01, 10.052, 20.428], [0.011, 7.636, 22.739], [0.132, 0.92, 18.674], [3.446, 6.504, 18.894], [8.758, 10.396, 24.504], [3.508, 10.235, 20.49], [8.762, 1.268, 23.029], [3.511, 9.103, 24.128], [0.009, 10.152, 20.347], [1.76, 7.957, 24.558], [5.326, 6.086, 17.238], [7.038, 0.84, 18.919], [7.012, 10.353, 22.544], [3.51, 7.629, 22.742], [5.342, 6.268, 20.773], [1.929, 9.138, 19.939], [7.311, 6.002, 18.767], [4.934, 9.809, 15.898], [0.01, 2.387, 22.736], [6.781, 4.604, 17.134], [10.076, 8.806, 18.74], [7.011, 7.63, 22.74], [8.757, 5.145, 24.501], [3.378, 5.035, 20.422], [8.844, 0.909, 20.832], [1.791, 3.7, 20.788], [5.26, 2.703, 24.554], [3.506, 5.102, 22.548], [0.042, 4.879, 20.423], [5.101, 9.01, 20.285], [7.008, 5.104, 22.546], [3.509, 2.38, 22.74], [5.258, 5.144, 24.504], [3.509, 3.852, 24.131], [8.762, 2.704, 24.557], [1.758, 1.269, 23.026], [5.076, 3.731, 20.366], [5.261, 7.954, 24.554], [7.01, 3.851, 24.129], [1.76, 5.146, 24.51], [1.486, 7.65, 18.367], [8.806, 8.886, 20.831], [10.262, 6.288, 18.881], [3.926, 0.898, 14.933], [4.989, 1.004, 17.195], [10.325, 10.304, 11.736], [1.384, 0.263, 12.762], [1.259, 1.039, 14.359], [8.801, 7.524, 19.429], [1.61, 9.082, 13.472], [0.432, 0.661, 16.315], [2.217, 6.518, 16.463], [8.26, 6.355, 13.618], [8.415, 3.654, 13.934], [3.732, 8.454, 14.996], [2.153, 1.729, 17.112], [1.723, 4.012, 13.754], [3.737, 2.142, 16.23], [0.055, 2.946, 15.434], [1.951, 6.386, 13.55], [4.755, 8.766, 17.555], [1.936, 7.88, 15.057], [8.822, 2.31, 19.055], [0.536, 2.687, 12.32]]}, "structure_after_r2SCAN": {"cell_angstrom": [10.5, 10.5, 30.0], "elements": "Si O Si Si Si O O O O Si O O Si O O O O O Si O O Si O O Si Si O Si O Si O O O O Si O O Si O Si O O O Si Si O Si Si Si O Si O O O Si O O O O O O O O Si O O O O O Si O O O Hf Hf Hf Hf Hf Hf O Hf O Hf O O O O O Hf Hf O O O O Hf O O O Hf O O O O O Hf O O O O Hf Hf Hf Hf O O O O O O O O Hf O Hf O O O Hf O O O O Hf O O O O Hf O Hf O O Hf O Eu O O O O O Nb O Nb O Eu O O O O O Eu Nb O O O Nb Eu O", "tags": "111101100011101111100011001001100010010001111001001111000110010000110111121221211111212122211222211112121211212212112211112112211122112222221222111111111111111111111111", "positions_angstrom": [[8.722, 10.28, 11.239], [5.233, 0.143, 10.775], [7.366, 5.002, 13.855], [2.639, 7.827, 9.583], [8.864, 7.868, 6.601], [3.077, 3.875, 15.569], [1.993, 7.468, 11.018], [5.533, 2.681, 6.938], [7.373, 4.471, 6.298], [2.384, 2.802, 9.154], [6.58, 9.971, 14.927], [9.183, 4.087, 10.57], [4.943, 4.157, 11.932], [10.433, 10.126, 8.829], [3.125, 0.797, 12.253], [8.657, 0.955, 10.09], [8.286, 8.814, 10.602], [3.303, 1.817, 9.998], [7.521, 7.82, 9.535], [9.747, 3.645, 5.65], [7.304, 3.575, 8.743], [9.928, 2.061, 6.03], [3.51, 4.201, 12.646], [10.423, 7.178, 15.022], [4.35, 5.27, 9.058], [6.373, 3.944, 7.449], [3.451, 9.226, 9.574], [0.784, 9.171, 7.817], [3.167, 4.187, 8.939], [1.126, 6.663, 12.105], [0.824, 5.109, 11.651], [6.188, 0.344, 5.92], [8.029, 0.079, 7.765], [1.421, 7.861, 8.503], [0.174, 3.691, 11.086], [2.064, 2.247, 7.691], [4.922, 0.519, 8.272], [8.861, 2.76, 15.202], [10.311, 8.581, 6.68], [8.949, 4.845, 6.431], [3.718, 6.763, 9.138], [10.218, 7.399, 12.392], [2.874, 3.98, 18.62], [8.398, 4.724, 9.301], [4.972, 9.81, 9.409], [1.906, 10.106, 7.134], [2.13, 1.106, 6.557], [7.923, 10.301, 14.102], [5.07, 1.144, 6.772], [5.334, 5.141, 7.79], [4.259, 1.361, 11.22], [7.773, 0.162, 12.522], [8.033, 3.072, 16.59], [7.699, 6.167, 9.821], [7.746, 10.481, 6.159], [3.649, 1.097, 5.974], [9.071, 6.394, 5.926], [5.048, 4.94, 10.493], [6.204, 4.765, 12.775], [9.815, 1.931, 7.659], [0.899, 1.515, 5.559], [8.851, 8.968, 14.137], [9.45, 4.824, 7.988], [9.256, 0.728, 8.598], [8.181, 7.773, 8.086], [7.981, 8.925, 5.72], [5.221, 2.548, 11.71], [8.708, 1.057, 14.915], [8.751, 1.072, 5.442], [9.404, 7.456, 13.818], [6.042, 8.557, 9.342], [0.961, 3.113, 9.817], [1.62, 6.234, 20.898], [6.935, 9.091, 24.139], [5.311, 7.439, 18.88], [8.685, 6.507, 23.04], [5.183, 1.256, 23.038], [5.335, 2.068, 19.089], [5.183, 6.505, 23.042], [6.755, 5.205, 15.321], [6.857, 4.801, 20.492], [8.673, 3.851, 20.664], [1.648, 2.358, 19.26], [5.32, 0.977, 20.928], [1.682, 10.386, 24.509], [8.637, 6.305, 20.968], [-0.062, 5.099, 22.561], [6.855, 3.484, 18.893], [-0.066, 9.094, 24.14], [1.683, 6.506, 23.045], [-0.07, 10.348, 22.556], [0.089, 3.578, 18.883], [4.996, 3.47, 17.169], [3.432, 10.343, 22.554], [-0.066, 3.842, 24.142], [6.935, 2.368, 22.75], [1.681, 2.692, 24.566], [1.361, 9.11, 16.437], [3.511, 5.157, 17.155], [3.449, 1.31, 19.291], [7.095, 8.537, 18.961], [8.685, 7.943, 24.567], [1.536, 1.004, 20.93], [5.183, 10.384, 24.511], [6.915, 10.051, 20.454], [-0.065, 7.624, 22.75], [0.106, 0.918, 18.723], [3.401, 6.463, 18.927], [8.682, 10.385, 24.515], [3.425, 10.249, 20.519], [8.685, 1.256, 23.04], [3.434, 9.092, 24.138], [-0.063, 10.161, 20.38], [1.684, 7.946, 24.569], [5.253, 6.065, 17.277], [6.922, 0.836, 18.96], [6.936, 10.342, 22.554], [3.433, 7.618, 22.753], [5.29, 6.276, 20.795], [1.847, 9.162, 19.992], [7.251, 6.009, 18.782], [4.895, 9.782, 15.915], [-0.067, 2.376, 22.747], [6.7, 4.612, 17.158], [9.994, 8.847, 18.762], [6.935, 7.618, 22.751], [8.681, 5.134, 24.512], [3.306, 5.011, 20.45], [8.766, 0.902, 20.846], [1.728, 3.697, 20.812], [5.184, 2.692, 24.564], [3.43, 5.091, 22.558], [-0.015, 4.876, 20.443], [4.998, 9.019, 20.291], [6.931, 5.092, 22.556], [3.433, 2.369, 22.751], [5.182, 5.133, 24.514], [3.432, 3.84, 24.142], [8.685, 2.693, 24.568], [1.681, 1.258, 23.036], [4.993, 3.737, 20.404], [5.184, 7.943, 24.565], [6.934, 3.84, 24.14], [1.684, 5.135, 24.521], [1.442, 7.647, 18.383], [8.72, 8.899, 20.869], [10.19, 6.279, 18.909], [3.904, 0.825, 14.926], [4.94, 0.977, 17.219], [10.261, 10.335, 11.771], [1.34, 0.362, 12.774], [1.267, 1.16, 14.397], [8.715, 7.528, 19.449], [1.545, 9.155, 13.506], [0.322, 0.634, 16.343], [2.206, 6.486, 16.441], [8.233, 6.351, 13.587], [8.311, 3.65, 13.953], [3.735, 8.442, 14.983], [2.08, 1.728, 17.142], [1.662, 4.03, 13.79], [3.68, 2.105, 16.226], [-0.084, 2.938, 15.502], [1.926, 6.411, 13.51], [4.64, 8.745, 17.573], [1.922, 7.875, 15.032], [8.746, 2.318, 19.025], [0.479, 2.685, 12.316]]}, "run_times": ["melt and quench of 2 cells with the learned potential PET-MAD, 64 runs (168 atoms): 2,501 to 6,194 s each on 4 vCPUs (AMD EPYC, Intel Xeon).", "r²SCAN relaxation in VASP, 128 runs (168 atoms): 1,434 to 18,487 s each on 16 vCPUs (AMD EPYC, Intel Xeon).", "HSE06 single point in VASP, 4 runs (168 atoms): 1,682 to 2,807 s each on 16 vCPUs (AMD EPYC, Intel Xeon)."]}